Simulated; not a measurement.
{"formula": "MgCoP2O7", "space_group": "P2_1/c", "property": "Bader charges", "method": {"name": "r²SCAN+U (U = 2.3 eV on Co), with Bader's analysis of the density", "program": "our DFT code", "known_error": "In our tests on over 100 crystals, our DFT code's and VASP's mean charges of an element differed by 0.01 e in the median, and by about 0.3 e at most, in perchlorates, where our DFT code's match a calculation with all the electrons."}, "notes": ["Sites are numbered by element in the order of the structure's list, and are given only where an element's atoms differ by 0.05 e or more.", "A Bader charge is not an oxidation state: in a salt it's usually smaller, and in an alloy it also counts how the atoms share the space.", "Our own script averages the atoms' charges, and gives any maximum of the density on a bond between two like atoms of a non-metal or metalloid to those atoms.", "The remaining notes are on the crystal's structure and ground state.", "In our tests on oxides, the gap in r²SCAN with a U missed measured ones by 0.5 eV on average, and was about as often too wide as too narrow.", "r²SCAN+U can choose the wrong magnetic order, or give one to a crystal that really has none."], "values": {"mean_charges_e": {"Mg": 1.78, "Co": 1.51, "P": 3.9, "O": -1.58}, "charges_of_unlike_sites_e": {"O1": -1.58, "O2": -1.59, "O3": -1.58, "O4": -1.62, "O5": -1.58, "O6": -1.61, "O7": -1.52}, "mean_basin_volumes_Å3": {"Mg": 5.0, "Co": 9.7, "P": 2.7, "O": 14.4}}, "structure": {"cell": {"a": 6.983, "b": 8.364, "c": 9.037, "beta": 113.47}, "sites": [["Mg", "4e", 0.194, 0.0586, 0.3186], ["Co", "4e", 0.2683, 0.0746, 0.8924], ["P", "4e", 0.0303, 0.7235, 0.9664], ["P", "4e", 0.4379, 0.7311, 0.2566], ["O", "4e", 0.0185, 0.0899, 0.6578], ["O", "4e", 0.0497, 0.6137, 0.3976], ["O", "4e", 0.123, 0.2297, 0.4515], ["O", "4e", 0.2499, 0.6678, 0.0969], ["O", "4e", 0.3795, 0.2372, 0.2959], ["O", "4e", 0.3799, 0.6113, 0.8053], ["O", "4e", 0.4728, 0.5987, 0.3813]], "relaxed_in": "r²SCAN+U (U = 2.3 eV on Co)", "starting_structure": "a calculated one from the Materials Project"}, "ground_state": {"method": "r²SCAN+U", "program": "our DFT code", "energy_above_hull_meV_per_atom": 2, "magnetic_order": "antiferromagnetic"}, "run_times": {"this_property": ["Our DFT code, r²SCAN+U single point with Bader charges (44 atoms, 72 k-points, spin-polarised): 85 s on 16 vCPUs (AMD EPYC)."]}}